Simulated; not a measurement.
{"formula": "ScAg3Au", "space_group": "Cm", "property": "Mössbauer parameters", "of": {"nucleus": "197Au"}, "method": {"name": "r²SCAN", "program": "dft", "known_error": "Those of linear gold(I) were 11 to 38% too small, and those of square-planar gold(III) up to 1.9 mm/s off, most of all where the measured one is near zero."}, "notes": ["Spin–orbit coupling is left out, which can move the gradients at and beside Au. In our tests it moved some heavy elements' by next to nothing, and Bi's in Bi₂Se₃ by over half.", "The line was fitted to shifts from −1.47 to +2.45 mm/s, so one outside that range may be further off."], "values": {"sites": {"Au": {"isomer_shift_mm_per_s": null, "quadrupole_splitting_mm_per_s": -1.04, "Vzz_1e21_V_per_m2": -9.73, "asymmetry": 0.13, "Vzz_axis": "at 81° to its shortest bond (to Sc)"}}}, "structure": {"cell": {"a": 9.24, "b": 4.068, "c": 6.564, "beta": 134.12}, "sites": [["Sc", "2a", 0, 0, 0], ["Ag", "2a", 0.197, 0, 0.5894], ["Ag", "2a", 0.5925, 0, 0.7839], ["Ag", "2a", 0.7996, 0, 0.3936], ["Au", "2a", 0.3932, 0, 0.1805]], "relaxed_in": "r²SCAN", "starting_structure": "a calculated one from the Open Quantum Materials Database"}, "ground_state": {"method": "r²SCAN", "program": "dft", "energy_above_hull_meV_per_atom": 44, "magnetic_order": "none"}, "notes_on_the_results": {"notes": ["The parameters are for atoms at rest. Velocities are for the γ ray of 77.3 keV. The splitting has the sign of eQVzz, for the ground level's tabulated quadrupole moment Q of +547 mb (Stone, IAEA, INDC(NDS)-0833, 2021).", "At Au the isomer shift comes out as +3.47 mm/s.", "By Löwdin's projections in the DFT code, Au's d orbitals hold 9.69 electrons, and dxy + dx²−y² − (dxz + dyz)/2 − dz² is −0.03, with z along the axis of Vzz. These counts move charge from anions to cations, so they compare only between sites with like neighbours, and to about 0.03 electron. A positive imbalance makes Vzz more positive, but uneven p orbitals, which aren't counted, often outweigh it.", "The isomer shift is against a source in Pt, from the density at the nucleus by a straight line that is fitted to the measured shifts of 12 sites. It misses those by nearly a fifth of their range, so the shift isn't given as a value."]}, "run_times": {"this_property": ["r²SCAN single point with electric field gradients (5 atoms, 4,680 k-points): 88 s on 16 vCPUs (Intel Xeon).", "r²SCAN single point with electric field gradients on a coarser k-mesh as a check (5 atoms, 2,304 k-points): 3.0 min on 4 vCPUs (Intel Xeon).", "r²SCAN single point (5 atoms, 1,080 k-points): 53 s on 4 vCPUs (AMD EPYC).", "Together these used 39 vCPU-minutes."]}}